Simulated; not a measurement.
{"formula": "BiGa2O2(AsO4)", "space_group": "C2/c", "property": "phonon spectrum", "method": {"name": "harmonic phonons by finite displacements in r²SCAN", "program": "Our DFT code for the forces and phonopy 4.13 for the interpolation, with our own scripts for the force constants and sums", "known_error": "In our tests of r²SCAN, 11 of 136 crystals with a measured structure had an imaginary mode, and in 7 crystals whose lowest mode was at 20i to 73i cm⁻¹, VASP's lay within 9 cm⁻¹ of it."}, "notes": ["The force constants are from frozen waves at 6 distinct wavevectors, on a superlattice that is at least 11 Å across.", "The LO–TO splitting is from Born charges and ε∞ found by perturbation theory in our DFT code with r²SCAN.", "The optical frequencies at Γ are without the shift of the longitudinal modes.", "The zone's boundary is listed only where a wave doubles the cell.", "The dispersion's lines are in the reciprocal axes of the conventional cell, and run from Γ up to the wave that doubles the primitive cell. A point with * is interpolated, which is least sure for the lowest branches, and can make a real mode imaginary. At ζ = 0 the longitudinal modes have their shift for that direction. A mode with * that lies below the lowest calculated one may be the interpolation's own error.", "A negative frequency is an imaginary one.", "Wavevectors q are in the reciprocal axes of the conventional cell.", "The vibrations are calculated without spin–orbit coupling, which can shift them with such heavy atoms.", "The remaining notes are on the crystal's structure and ground state.", "With spin–orbit coupling a gap in r²SCAN is usually too narrow, so it needn't be nearer the real one than the gap without."], "caution": "Some of these results are doubtful; see the notes after them.", "structure": {"cell": {"a": 10.333, "b": 9.871, "c": 5.638, "beta": 103.35}, "sites": [["Bi", "4e", 0, 0.1662, 0.25], ["Ga", "8f", 0.2225, 0.1014, 0.7994], ["As", "4e", 0, 0.6431, 0.25], ["O", "8f", 0.1095, 0.2414, 0.6458], ["O", "8f", 0.1116, 0.3281, 0.1025], ["O", "8f", 0.1661, 0.0193, 0.0472]], "relaxed_in": "r²SCAN", "starting_structure": "a calculated one from the Alexandria database"}, "values": {"has_imaginary_modes": true, "most_imaginary_frequency_cm-1": -57, "most_imaginary_at": "q = (1, 0, 0)", "highest_frequency_cm-1": 834, "optical_frequencies_at_gamma_cm-1": [-49, 18, 66, 66, 72, 76, 89, 104, 104, 113, 130, 151, 156, 173, 174, 187, 191, 193, 203, 204, 206, 216, 227, 244, 244, 248, 257, 278, 285, 286, 294, 320, 325, 327, 327, 378, 380, 383, 386, 428, 438, 442, 459, 498, 507, 613, 656, 660, 684, 685, 721, 722, 733, 748, 781, 825, 828], "highest_longitudinal_frequency_at_gamma_cm-1": 831, "frequencies_at_zone_boundary_cm-1": {"q = (1, 0, 0)": [-57, -49, 56, 56, 70, 79, 80, 86, 95, 98, 114, 115, 118, 141, 143, 150, 156, 168, 183, 196, 202, 205, 211, 212, 217, 231, 233, 239, 247, 270, 273, 276, 293, 309, 324, 333, 334, 339, 370, 374, 396, 423, 431, 435, 440, 454, 499, 506, 619, 664, 677, 702, 710, 717, 730, 751, 756, 791, 821, 834], "q = (1/2, 1/2, 0)": [-47, -16, 35, 52, 56, 64, 64, 85, 93, 98, 102, 108, 124, 135, 150, 160, 171, 175, 179, 185, 196, 199, 211, 212, 224, 229, 239, 245, 248, 255, 276, 285, 307, 310, 318, 322, 332, 334, 369, 374, 397, 416, 432, 437, 448, 450, 502, 504, 649, 652, 671, 680, 717, 719, 732, 740, 774, 775, 828, 829], "q = (1, 0, 1/2)": [-42, -42, 70, 70, 93, 93, 100, 100, 114, 114, 131, 131, 147, 147, 152, 152, 167, 167, 181, 181, 200, 200, 207, 207, 223, 223, 251, 251, 261, 261, 275, 275, 311, 311, 323, 323, 332, 332, 373, 373, 404, 404, 417, 417, 476, 476, 507, 507, 649, 649, 684, 684, 705, 705, 746, 746, 800, 800, 808, 808], "q = (1/2, 1/2, 1/2)": [-31, -11, 57, 60, 80, 82, 88, 105, 107, 115, 116, 133, 140, 141, 156, 160, 164, 168, 176, 183, 190, 204, 206, 217, 219, 225, 247, 249, 257, 258, 282, 288, 309, 314, 315, 322, 330, 350, 377, 379, 396, 399, 407, 430, 478, 485, 501, 515, 647, 649, 671, 680, 697, 714, 744, 756, 797, 798, 807, 811], "q = (0, 0, 1/2)": [19, 19, 57, 57, 74, 74, 88, 88, 111, 111, 126, 126, 136, 136, 149, 149, 164, 164, 181, 181, 201, 201, 212, 212, 229, 229, 236, 236, 262, 262, 280, 280, 317, 317, 319, 319, 345, 345, 378, 378, 397, 397, 421, 421, 474, 474, 533, 533, 640, 640, 661, 661, 712, 712, 754, 754, 799, 799, 804, 804]}, "dispersion_cm-1": {"(ζ, 0, 0)": {"ζ = 0": [-49, 0, 0, 0, 36, 66, 67, 72, 76, 89, 104, 105, 113, 130, 151, 156, 174, 176, 191, 193, 203, 204, 206, 213, 216, 231, 244, 244, 257, 272, 278, 285, 286, 294, 321, 325, 327, 327, 378, 380, 386, 424, 428, 438, 445, 459, 498, 507, 656, 660, 684, 685, 703, 722, 732, 748, 750, 781, 825, 828], "ζ = 1/2*": [-46, -11, 47, 50, 63, 67, 78, 81, 82, 88, 100, 107, 116, 141, 152, 160, 164, 178, 178, 184, 199, 200, 204, 221, 229, 234, 237, 237, 250, 259, 266, 281, 303, 311, 311, 325, 333, 339, 374, 378, 388, 423, 427, 440, 449, 449, 503, 503, 644, 668, 673, 695, 705, 722, 732, 748, 752, 786, 823, 831], "ζ = 1": [-57, -49, 56, 56, 70, 79, 80, 86, 95, 98, 114, 115, 118, 141, 143, 150, 156, 168, 183, 196, 202, 205, 211, 212, 217, 231, 233, 239, 247, 270, 273, 276, 293, 309, 324, 333, 334, 339, 370, 374, 396, 423, 431, 435, 440, 454, 499, 506, 619, 664, 677, 702, 710, 717, 730, 751, 756, 791, 821, 834]}, "(0, ζ, 0)": {"ζ = 0": [-49, 0, 0, 0, 18, 66, 67, 72, 76, 89, 105, 113, 115, 130, 151, 156, 173, 174, 187, 191, 193, 203, 206, 215, 216, 227, 244, 248, 257, 265, 278, 286, 294, 313, 320, 325, 327, 340, 378, 383, 386, 407, 438, 438, 442, 459, 498, 507, 613, 656, 660, 684, 721, 722, 728, 733, 780, 781, 828, 831], "ζ = 1/2*": [-60, -17, 41, 50, 59, 60, 70, 80, 87, 88, 112, 114, 120, 129, 146, 156, 163, 180, 186, 187, 197, 207, 207, 216, 218, 221, 241, 254, 254, 268, 276, 283, 294, 314, 320, 321, 330, 339, 372, 378, 389, 413, 435, 437, 442, 456, 498, 507, 616, 658, 673, 684, 716, 721, 732, 740, 770, 784, 826, 833], "ζ = 2/3*": [-61, -33, 49, 56, 63, 71, 73, 86, 89, 93, 113, 114, 119, 135, 146, 151, 158, 175, 185, 194, 197, 205, 208, 215, 220, 221, 243, 246, 250, 268, 277, 279, 292, 311, 322, 327, 332, 338, 371, 375, 392, 417, 434, 436, 441, 455, 499, 507, 618, 661, 676, 689, 713, 720, 732, 745, 765, 787, 824, 834], "ζ = 1": [-57, -49, 56, 56, 70, 79, 80, 86, 95, 98, 114, 115, 118, 141, 143, 150, 156, 168, 183, 196, 202, 205, 211, 212, 217, 231, 233, 239, 247, 270, 273, 276, 293, 309, 324, 333, 334, 339, 370, 374, 396, 423, 431, 435, 440, 454, 499, 506, 619, 664, 677, 702, 710, 717, 730, 751, 756, 791, 821, 834]}, "(0, 0, ζ)": {"ζ = 0": [-49, 0, 0, 0, 66, 67, 72, 76, 89, 96, 104, 105, 113, 133, 151, 156, 173, 175, 191, 193, 195, 203, 204, 206, 216, 234, 244, 244, 257, 278, 285, 286, 294, 310, 325, 327, 327, 369, 378, 380, 386, 397, 428, 438, 459, 498, 507, 525, 621, 656, 660, 684, 685, 722, 733, 748, 772, 781, 825, 828], "ζ = 1/4*": [-29, 35, 40, 57, 68, 73, 75, 82, 94, 98, 112, 128, 129, 146, 149, 154, 156, 168, 182, 183, 199, 201, 205, 210, 228, 234, 242, 243, 257, 266, 283, 284, 307, 314, 315, 326, 332, 369, 376, 379, 381, 392, 430, 434, 454, 496, 523, 530, 626, 657, 658, 667, 701, 717, 749, 754, 771, 788, 819, 822], "ζ = 1/2": [19, 19, 57, 57, 74, 74, 88, 88, 111, 111, 126, 126, 136, 136, 149, 149, 164, 164, 181, 181, 201, 201, 212, 212, 229, 229, 236, 236, 262, 262, 280, 280, 317, 317, 319, 319, 345, 345, 378, 378, 397, 397, 421, 421, 474, 474, 533, 533, 640, 640, 661, 661, 712, 712, 754, 754, 799, 799, 804, 804]}}, "density_of_states": {"bin_width_cm-1": 50, "percent_of_modes": [2, 10, 9, 11, 11, 7, 9, 6, 5, 3, 3, 0, 2, 5, 5, 4, 4], "percent_imaginary": 2.4}, "mean_frequency_cm-1": null, "zero_point_energy_meV_per_atom": null, "vibrational_entropy_J_per_K_mol_atoms": null, "isochoric_heat_capacity_J_per_K_mol_atoms": null}, "ground_state": {"method": "r²SCAN", "program": "our DFT code", "energy_above_hull_meV_per_atom": 70, "magnetic_order": "none"}, "notes_on_the_results": {"notes": ["There are imaginary modes at 5 of the 6 wavevectors that were calculated. The lowest calculated mode is 57i cm⁻¹ at the zone-boundary point q = (1, 0, 0). It has 54% of its kinetic energy on Bi, 26% on As and 15% on O. As moves furthest. So the crystal would distort at 0 K, unless zero-point motion prevents it. Heat can make such a structure stable, which harmonic phonons can't show.", "The sums over the modes don't count as values, since they need every mode to be real. With every imaginary mode, which is 2.4% of all, taken as a real one of the same size, the sums over the zone give a mean frequency of 335 cm⁻¹, a zero-point energy of 62.3 meV per atom, and at 298 K an entropy of 23.6 and a heat capacity of 19.5 J/(K·mol of atoms). The lowest gap in the spectrum runs from 536 to 613 cm⁻¹.", "The remaining notes are on the crystal's structure and ground state.", "Without spin–orbit coupling, a wide gap in r²SCAN of an oxide of Bi is typically within about 10% of the measured edge of absorption."]}, "run_times": {"this_property": ["Our DFT code, r²SCAN single point (20 atoms, 64 k-points): 20 s on 4 vCPUs (AMD EPYC).", "Our DFT code, r²SCAN single point, 143 runs: from 9 s (20 atoms, 64 k-points) to 33 s (40 atoms, 32 k-points) on 16 vCPUs (AMD EPYC), summing to 52 min.", "Our DFT code, r²SCAN DFPT permittivity and Born charges with their ground state (20 atoms, 60 k-points, further k-points of its own for the field's response): 31 s on 16 vCPUs (AMD EPYC).", "phonopy, phonon spectrum and thermal properties from given force constants (20 atoms): 24 s on 4 vCPUs (Intel Xeon).", "phonopy, phonon density of states from given force constants (20 atoms): 7 s on 4 vCPUs (Intel Xeon).", "phonopy, phonon dispersion from given force constants (20 atoms): 3 s on 4 vCPUs (Intel Xeon).", "Together these used 14 vCPU-hours."]}}